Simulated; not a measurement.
{"formula": "Ba4Re6O19", "space_group": "I23", "property": "relaxed structure and formation energy", "method": {"name": "r²SCAN", "program": "dft", "known_error": "On oxides and halides in our tests, it missed measured formation enthalpies by 0.07 eV per atom and volumes by 1% on average. Its competing phases and elements may have used any of our builds. Put on one zero, their energies agreed within 0.13 meV per atom in nine of ten, but about one magnetic run in fifty ended in another state."}, "notes": ["A learned potential took the relaxation's first steps, and DFT finished it. No distortion of lower symmetry was looked for, except any that an order of spins or orbitals brings, so the crystal may be unstable against one.", "The values with spin–orbit coupling rest on a further run, with no atom moved. All the others leave it out.", "The hull is built from a list of measured and predicted phases of these elements, in the same method. Most of those were relaxed by a learned potential and then loosely by DFT, which in a few left the potential's cell as it was.", "In our tests the cohesive energies of 22 transition metals missed by 0.4 eV per atom on average, and a compound carries its elements' errors in proportion.", "The states at the Fermi level are averaged over about 0.1 eV.", "A label such as O1 counts that element's sites, in the structure's order.", "The formation energy is relative to bcc Ba, hcp Re and O₂ molecules.", "Our list of phases has no other structure of this formula, so none was compared."], "values": {"formation_energy_eV_per_atom": -2.219, "energy_above_hull_meV_per_atom": 9, "cohesive_energy_eV_per_atom": 5.92, "band_gap_eV": 0.0, "states_at_fermi_level_per_eV_per_atom": 0.34, "unenhanced_sommerfeld_coefficient_mJ_per_K2_per_mol_of_atoms": 0.8, "density_g_per_cm3": 7.9, "volume_Å3_per_atom": 14.28, "magnetic_order": "none", "formation_energy_with_spin_orbit_eV_per_atom": -2.209, "band_gap_with_spin_orbit_eV": 0.0, "states_at_fermi_level_with_spin_orbit_per_eV_per_atom": 0.29, "dimensions_of_bonding": 3, "is_polar": false, "nearest_neighbours_Å": {"Re–O": 1.92, "Ba–O": 2.51}, "neighbours": {"Ba": "10 O (7 at 2.51 to 2.82 and 3 at 3.23 Å)", "Re": "6 O (2 at 1.92, 2 at 1.96 and 2 at 1.99 Å) and 1 Re at 2.59 Å [ReO₆ octahedron, angles 81 to 99°]", "O1": "4 Ba at 2.51 Å", "O2": "2 Re at 1.99 Å (81° apart) and 2 Ba at 2.69 Å", "O3": "2 Re at 1.92 and 1.96 Å (140° apart) and 2 Ba at 2.82 and 3.23 Å"}, "shortest_distances_of_other_pairs_Å": {"Ba–Re": 3.56}, "lowest_mixture_of_other_formulas": [{"formula": "BaRe2O8", "space_group": "P31m", "share_of_atoms": 0.531, "formation_energy_eV_per_atom": -2.205, "structure_is_by_analogy": true}, {"formula": "BaReO3", "space_group": "C2/m", "share_of_atoms": 0.448, "formation_energy_eV_per_atom": -2.357, "structure_is_from": "our own calculations"}, {"formula": "Re", "share_of_atoms": 0.021}], "energy_above_that_mixture_meV_per_atom": 9}, "structure": {"cell": {"a": 9.391}, "sites": [["Ba", "8c", 0.1543, 0.1543, 0.1543], ["Re", "12e", 0.362, 0.5, 0], ["O", "2a", 0, 0, 0], ["O", "12d", 0.3396, 0, 0], ["O", "24f", 0.0064, 0.3645, 0.7041]], "relaxed_in": "r²SCAN", "before_relaxation": {"source": "a guess, made by putting other elements into another crystal's structure, and relaxing or resizing it with learned potentials", "space_group": "I23", "cell": {"a": 9.393}, "sites": [["Ba", "8c", 0.1541, 0.1541, 0.1541], ["Re", "12e", 0.3637, 0.5, 0], ["O", "2a", 0, 0, 0], ["O", "12d", 0.3378, 0, 0], ["O", "24f", 0.0066, 0.3646, 0.7063]]}}, "notes_on_the_results": {"notes": ["Through its 10 O, Ba shares faces with 3 Re, edges with 3 Ba and 3 Re, and corners with 6 Ba and 3 Re. Through its 6 O, Re shares faces with 2 Ba, edges with 2 Ba and 1 Re, and corners with 2 Ba and 4 Re (Re–O–Re 140°).", "The relaxed crystal is itself among the listed phases, one built by analogy with a form of La₄Re₆O₁₉.", "No lower state came from starting with parallel or opposed spins."]}, "run_times": {"relaxation_and_ground_state": ["The learned potential PET-MAD, first guess at the structure, which DFT may not use (29 atoms): 11 s on 4 vCPUs (AMD EPYC).", "r²SCAN single point, 2 runs (29 atoms): 23 s (4×4×4 k-mesh, light settings) and 43 s (3×3×3 k-mesh, spin-polarised) on 4 vCPUs (Intel Xeon).", "r²SCAN single point, 9 runs: from 13 s to 1.8 min (both of those: 29 atoms, 4×4×4 k-mesh, spin-polarised, light settings) on 16 vCPUs (Intel Xeon), summing to 5.6 min.", "r²SCAN relaxation (29 atoms, 5×5×5 k-mesh, 6 steps): 27 s on 16 vCPUs (Intel Xeon).", "r²SCAN single point with band energies (29 atoms, 5×5×5 k-mesh, bands at 35 k-points): 39 s on 16 vCPUs (Intel Xeon).", "r²SCAN single point with density of states (29 atoms, 4×4×4 k-mesh, 8×8×8 k-mesh for the density of states): 29 s on 16 vCPUs (Intel Xeon).", "r²SCAN+SOC single point with density of states (29 atoms, 4×4×4 k-mesh, 8×8×8 k-mesh for the density of states): 5.7 min on 16 vCPUs (Intel Xeon).", "Together these used 3.5 vCPU-hours."]}}